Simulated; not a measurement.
{"film": "NiAl", "face": "NiAl(100)", "precursor": "Ni(CO)4", "co_reactants": ["Al(CH3)3"], "about": "A calculated cycle of thermal atomic layer deposition (ALD), in growth on one face of the film itself, so it says nothing of nucleation on another material. Its values are calculated, and use a measurement only where they say so. The precursor and the process may never have been tried, and volatility wasn't calculated. * marks an adsorbed species, (g) a gas and (s) a solid. Formulas show which atoms are joined, and no multiple bonds.", "caveat": "In rev-vdW-DF2's tests of this slab with Cl, CO and an adatom, a finer k-mesh than the energies' moved an energy of adsorption by up to 0.02 eV (1.4%), a wider cell (where the site was the same) by 0.007 eV (0.4%), and more held layers by 0.03 eV (1.9%), where the percentages are of those energies' mean size.", "series": ["Thermal ALD on NiAl(100) with Al(CH3)3, in which the metal's precursor changes", "Thermal ALD on NiAl(100) from Ni(CO)4, in which the co-reactant changes", "Thermal ALD from Ni(CO)4 and Al(CH3)3, in which the film or its face changes"], "conditions": "Ni(CO)4 at 10 Pa for 2 s, then Al(CH3)3 at 100 Pa for 10 s, each followed by 5 s in vacuum. Single Al(CH3)3 units are in equilibrium with larger molecules, which are taken to land as such units with no barrier.", "method": {"slab": "The slab was cut from the crystal at rev-vdW-DF2's lattice (a = 2.881 Å), and is 8.6 Å thick, with its lowest 57% of atoms held and Al outermost. In rev-vdW-DF2 its surface energy is 26% above that of the lowest face that was tried, (110), at chemical potentials midway between those of the film's equilibria with its two neighbouring solids.", "dft": "Plane-wave PAW DFT in our DFT code. Each adsorbed fragment and each step was calculated alone on a slab about 11 to 14 Å wide. Learned potentials proposed poses and paths, and rev-vdW-DF2 gave the structures and the adsorbates' harmonic vibrations. r²SCAN+rVV10, optB88-vdW and RPBE are single points on those. optB88-vdW is close kin to rev-vdW-DF2, so their agreement shows little. RPBE has no dispersion, and can leave a molecule unbound on those structures, which acts as a false barrier to its landing, so its kinetics means little for bulky precursors.", "network": "The steps were listed by rule: the loss of each ligand, the scissions of small fragments, chosen transfers of H and of ligands, and the ways to volatile products. A step outside that list may be faster. A metal complex or silane that any of our cycles doses is taken only in the pose in which it lands, even where a step makes it on the face. Some have a form that is lower by 0.2 to about 2 eV, so such a step can be far too slow. No step here joins C* to C2*, which can matter. The co-reactant by itself runs on all this cycle's steps, which depend on the precursor's ligands, so its own deposit, and whether growth counts as self-limited, can differ greatly between cycles on one face.", "rates": "Harmonic transition-state theory, on the adsorbates' own modes less a saddle's lowest, with those under 50 cm⁻¹ raised to that, and ideal gases with their full entropy. There's no tunnelling, and equivalent paths count once. Diffusion and a molecule's landing in its adsorbed state are assumed to have no barrier. An atom joins or leaves a solid, with no barrier, as a bare adatom. On a flat face a lone one usually lies well above the solid, so the last ligand may leave more easily at a real step or island. A metal atom can also do so with one of the face's O, as at a kink, and in a further run with one halogen. Either can give etching, which may or may not be real. Where DFT's layers of a compound film's own elements, or of Al or Zn, gather into islands, atoms also pass straight between those and the solids, which can speed etching as well as growth, though a step's values are a lone adatom's. Other atoms first have to leave theirs.", "simulation": "Our own mean-field rate equations, with 15 sites a nm² and nothing fitted to measurements, ran from the clean face for up to 100 cycles. Residues can go on building up for thousands, so even a growth that isn't marked as still changing may later fall, or stop. By-products never return, one with a metal, Si or B but no C or H leaves no faster than its vapour pressure in that functional allows (where it isn't also a reactant, and the calculated solids and 100 Pa of O2 can make it up; RPBE's is often many powers of ten above the others', and can give false etching), and the face keeps its structure. In a cycle, residues stay on top and block the face, and a solid that their chemical potentials favour is only noted. The precursor was also run by itself, on the steps that all its cycles on this face share, and once more with its metal's carbides, nitrides, oxides and phosphides free to grow and one atomic layer of the film within reach. Any carbon of its own can also become graphite, with no barrier, in a third such run, and in no other. In those three its own O, and its N except on a nitride, are crowded as its other fragments are. No other solid has a surface of its own, so the model can miss the growth of an oxide that ends a real window. The cycles ended sooner only where they repeated exactly, or were very slow to integrate. Any others are marked as still changing if their deposit varied by over 5% plus 0.005 atoms a nm² in the last 30, unless they swing. A swing's mean can depend on the time steps. The metal and each calculated compound of the film's two elements can grow, with no barrier to nucleation or to mixing, though a bare metal atom reaches a compound only through its pure solid, and one atomic layer of the earlier film can react in each cycle, or in the whole of a reactant's run by itself. Many windows rest on that depth. Bare foreign adatoms that are under 1e-20 a site name no solid, unless the face also holds islands of them, or bare carbon chains.", "crowding": "A fragment's binding weakens as in DFT's layers of it, or of one with the same two or more atoms other than H, and steeply beyond the densest, which a small cell can make too sharp for a large ligand. Any other, and NH3, is raised by the layer's spreading pressure times its van der Waals footprint, and if it's volatile by at most its binding. Any attraction in DFT's layers is left out, unless single atoms gather into islands. A gas with a calculated vapour pressure counts as volatile above 1e-4 Pa, a sharp switch that can itself start or stop the growth. Only this cycle's own layers lend their curves, so another cycle on this face may crowd the same fragment differently. A molecule that may lie on top of the layer takes almost no room, so one that evaporates slowly can pile up past a layer. A metal complex's saddle is raised as its reactants are, and any other by the mean of its two sides. There are no hydrogen bonds between unlike species, so NH3 and H2O are hindered too much. In 5678 of our rev-vdW-DF2 calculations of a fragment or a saddle in a layer of another, made after this rule was chosen, the mean rise was 0.52 eV, and 0.80 eV by this rule, whose mean error was 0.50 eV (77% of the rises' mean size). 40% of those layers were of O, CO, Cl or F, and 75% on pure metals. A full layer can jam, since a step's products need their whole size in it, which can give a false lack of growth. Growth can be very sensitive to those sizes: making one residue 7% smaller cut one cycle's a hundredfold, and giving fragments that differ only in H their own sizes, in place of one, moved some onsets by over 200 K, in several functionals alike. The model also assumes that H crowds only H, that bare metal atoms crowd only each other, that a co-reactant's own O, N, halogen, Si, B, Al or Zn species crowd only each other (but for O beside a halide or oxide precursor), and that all the rest crowd each other. In DFT's layers those groups do crowd each other. The assumption stands in for a real layer's defects and for reactions on top of it, so the groups' amounts can add up to more than a real face holds. One further run has a single group."}, "checks_against_measurements": ["This model missed our pass mark against published processes (70% of each outcome right, and temperatures within 50 K, better than guessing their median and 75% in order). So did an earlier version, whose cases guided its changes. It ran at its own doses, on flat faces, and is fitted to no case, but wasn't built blind to any. Growth counted, self-limited or not, at any temperature that the paper tried, unless one foreign solid stayed favoured. The figures are rev-vdW-DF2's. Its new cases are too few for a pass. Of 6 processes that grew the metal, it grew it in 3, but all of those are just old cases with one more dose. In 6 that grew an oxide or a nitride, it grew no metal, but nothing else either. For 7 precursors, its temperatures of decomposition were a mean 219 K from the published ones (42% of the absolute temperature; +162 K with its sign), or 120 K (23%; +40 K) if their carbon can become graphite, against 85 K for guessing their median. Many of the published ones are only upper bounds, and one is disputed. On the old cases, which are no test of the changes, it grew the metal in 19 of the 24 that did (RPBE in 4, and rev-vdW-DF2 in 2 if every adsorbate crowds every other), and wrongly in 3 of the 11 that didn't. It was off by 78 K (16%; +58 K) in 18 lowest reported temperatures of growth, against 47 K for guessing, and by 267 K (50%; +255 K) in 8 of decomposition, or 126 K (24%; +37 K) with graphite, against 86 K. Temperatures outside 50 to 650 °C count as those ends, and without graphite 9 of the 15 precursors didn't decompose below 650 °C. Most of the processes that grew the metal burn the ligands of Ru, Rh or Ir, and none confirms the model's growth from a chloride, or of a silicide or an aluminide.", "The model also missed our pass mark on published processes for Co, Cu, Ni, Pt, W and four nitrides, with no silicide or aluminide among them. They were listed beforehand, but the model was then changed after runs on closely related cycles, and a few weren't calculated. In rev-vdW-DF2 it grew the metal in 13 of 15 that did (7 if every adsorbate crowds every other, and 4 in RPBE), though two of those were only a Cu precursor's own decomposition. The count stayed at 13 until more of nitrogen's steps were added, which made it 14, but that came after these results had been seen, so the gain is no test. It grew the metal in just 2 of 12 more that had been set aside as poorer tests. It grew a conducting nitride in 2 of 10 that did, and only from 450 °C. Of 28 that gave an oxide, another nitride or nothing, it wrongly grew the conductor in 11 (4 with that crowding), and nothing in 14. With O₂ or O₃ as the only co-reactant, all 12 processes of Co, Cu, Ni and W really gave oxides, but it gave the metal in 7. It was off by a mean 122 K (23% of the absolute temperature; +89 K with its sign) in 11 lowest reported temperatures of growth, most of all on the nitrides, against 79 K for guessing their median. In 11 temperatures of decomposition, many only bounds and none on Cu or Ni, it was off by 264 K (51%; +264 K), or 135 K (26%; +84 K) with graphite, against 66 K. Those figures count as 650 °C the 2 that didn't grow below that, and the 7 that didn't decompose (1 with graphite).", "Against the tabulated enthalpies of 26 whole reactions of 12 precursors (halides, carbonyls and RuO₄), for each molecule of precursor, the mean absolute error was 1.57 eV (47% of the mean size) in rev-vdW-DF2, 1.59 (47%) in r²SCAN+rVV10, 1.94 (57%) in optB88-vdW and 1.76 (52%) in RPBE. Every one was too far uphill in every method, so the methods' spread doesn't show this error. VASP repeated three of them in all but RPBE, and was a further 0.05 to 0.36 eV uphill (2% to 13% of the error). In rev-vdW-DF2, 93 differences between them of over 0.3 eV (5.1 on average) were 15% off, and 95% had the right sign. So rev-vdW-DF2 missed our pass mark (0.5 eV and 15%). For 3 that burn two precursors' ligands, the mean absolute error was 5.53 eV (8.9% of the mean size) in rev-vdW-DF2, 4.46 (7.1%) in r²SCAN+rVV10, 5.67 (9.1%) in optB88-vdW and 4.88 (7.8%) in RPBE. So rev-vdW-DF2 missed our pass mark (the same).", "Against 15 barriers of small molecules on Ru, Rh, Ir and NiAl, derived from measurements (three are those of functionals that match molecular beams, one of them RPBE), the mean absolute error was 0.41 eV (46% of the mean size) in rev-vdW-DF2, 0.50 (55%) in r²SCAN+rVV10, 0.35 (39%) in optB88-vdW and 0.16 (18%) in RPBE. On average rev-vdW-DF2 put the 7 from the gas 0.56 eV (77%) too low, the 5 splittings on the surface 0.29 eV (31%) too low and the 3 recombinations 0.28 eV (22%) too high. In rev-vdW-DF2, 29 differences between them of over 0.2 eV (0.87 on average) were 58% off, and 86% had the right sign. So rev-vdW-DF2 missed our pass mark (0.2 eV and 25%, with differences under 50% off and 85% right in sign). RPBE met it. Trends between faces are barely tested. No measured case had a halogen, a precursor or a large ligand, or was on Mo or a silicide.", "Against 9 binding energies of H, O and small molecules on Ru, Rh and Ir, derived from measurements, the mean absolute error was 0.33 eV (29% of the mean size) in rev-vdW-DF2, 0.49 (43%) in r²SCAN+rVV10, 0.33 (29%) in optB88-vdW and 0.29 (25%) in RPBE. In rev-vdW-DF2, all of them were too strong. RPBE's error is mostly that of NH₃ and two alkanes, which it binds too weakly or not at all. In rev-vdW-DF2, 7 differences between them of over 0.2 eV (0.61 on average) were 25% off, and 100% had the right sign. So rev-vdW-DF2 missed our pass mark (0.2 eV and 25%, with differences under 50% off and 85% right in sign). Trends between faces are barely tested. No measured case had a halogen, a precursor or a large ligand, or was on Mo or a compound."], "this_network": {"fragments": 40, "steps": {"with a saddle": 54, "with no saddle on their lowest proposed path": 2, "with an estimated top": 4}, "layers": 13}, "how_steps_are_given": "Each functional's list is the reaction energy and the barrier (electronic, in eV), and log10 of the rate constant per second at 200, 300 and 400 °C. All are for the bare face, and count from reactants that lie apart, so crowding changes them. A rate is the constant times each reactant's coverage, and a landing's is for one site at its dose's pressure. The bonds and the prefactor are rev-vdW-DF2's, and the prefactor goes with the electronic barrier at 300 °C. The lists of fastest steps rank only scissions, chosen transfers and desorption, and not additions or most other reverse steps, which may be faster.", "cycle": {"simulation": "rev-vdW-DF2's at 400 °C", "outcome": "the cycles deposit an excess of the co-reactant's metal, with solid C favoured; the co-reactant by itself, from the clean face, goes on depositing its own metal", "route": "A closed route for one unit of film, which doesn't run at any useful rate. It's pieced together from the commonest steps in any of that simulation's cycles, with a preference for taking up a co-reactant and for ordinary by-products.", "net": {"reaction": "Ni(CO)4(g) + Al(CH3)3(g) → NiAl(s) + 3/2 C2H4(g) + 4 CO(g) + 3/2 H2(g)", "electronic energy, and free energy at 200, 300 and 400 °C with each gas at 1 bar, in eV": {"rev-vdW-DF2": [3.05, -0.26, -0.86, -1.45], "r²SCAN+rVV10": [3.37, 0.06, -0.54, -1.14], "optB88-vdW": [3.09, -0.22, -0.82, -1.41], "RPBE": [2.91, -0.4, -1.0, -1.59]}, "agreement": "The functionals agree on the sign at 300 °C, where they differ by up to 0.46 eV, or 57% of its mean size.", "by_other_methods": {"about": "Enthalpy at 298 K, partly from measurement. The gases and the solid's free atoms are in each method, in Gaussians, with rev-vdW-DF2's vibrations. The atoms condense by their elements' measured enthalpies of sublimation (CRC Handbook, 2000), and a compound forms from its elements in rev-vdW-DF2. It has no spin–orbit coupling, whose lowering of a heavy atom would put deposition further downhill. No rate or simulation uses it. Against the tabulated enthalpies of 12 reductions of gaseous halides and oxides by H₂, the mean absolute error was 0.46 eV (20% of the mean size) in ωB97M-V, 0.55 (23%) in ωB97M(2) and 0.35 (15%) in CCSD(T). So ωB97M-V missed our pass mark (0.5 eV and 15%). On the 26 reactions by which the slabs' methods were checked, the mean absolute error was 0.72 eV (21% of the mean size) in ωB97M-V, 0.85 (25%) in ωB97M(2) and 0.32 (9.4%) in CCSD(T). On the 3 that burn ligands, the mean absolute error was 1.68 eV (2.7% of the mean size) in ωB97M-V, 1.68 (2.7%) in ωB97M(2) and 0.32 (2.1%) in CCSD(T) (on the 1 that gave a value). No scored case had Rh or Ir. The double hybrid ωB97M(2) can break down on Ni and Co complexes: it gives 4.0 eV for Ni(CO)4 → Ni + 4 CO, over twice CCSD(T)'s 1.9. No scored case had Co.", "enthalpy_at_25_°C_eV": {"CCSD(T)": 1.94, "ωB97M-V": 1.05, "ωB97M(2)": 4.26}}}, "doses": [{"dose": "Ni(CO)4", "sum": "Ni(CO)4(g) → Ni(s) + 4 CO(g)", "steps": [{"step": "Ni(CO)4(g) → Ni(CO)4*", "rev-vdW-DF2": [-2.13, 0.0, 3.8, 3.7, 3.7], "r²SCAN+rVV10": [-2.44, 0.0, 3.8, 3.7, 3.7], "optB88-vdW": [-2.21, 0.0, 3.8, 3.7, 3.7], "RPBE": [-0.58, 0.0, 3.8, 3.0, 2.3]}, {"step": "Ni(CO)4* → Ni(CO)3* + CO*", "note": "Its lowest proposed path had no saddle. Any further barrier is the height of a pose on that path over the lowest one.", "rev-vdW-DF2": [-1.05, 0.0, 13.0, 13.1, 13.1], "r²SCAN+rVV10": [-1.05, 0.05, 12.6, 12.7, 12.8], "optB88-vdW": [-1.03, 0.0, 13.0, 13.1, 13.1], "RPBE": [-1.06, 0.0, 13.0, 13.1, 13.1], "log10_prefactor": 13.1}, {"step": "Ni(CO)3* → Ni(CO)2* + CO*", "rev-vdW-DF2": [-1.46, 0.01, 12.5, 12.5, 12.5], "r²SCAN+rVV10": [-1.73, 0.0, 12.6, 12.6, 12.6], "optB88-vdW": [-1.47, 0.02, 12.4, 12.4, 12.5], "RPBE": [-1.16, 0.0, 12.6, 12.6, 12.6], "bonds_at_the_saddle": "Ni–C 2.12 Å", "log10_prefactor": 12.6}, {"step": "Ni(CO)2* → Ni(CO)* + CO*", "rev-vdW-DF2": [-0.27, 0.73, 5.2, 6.6, 7.5], "r²SCAN+rVV10": [-0.2, 0.92, 3.3, 4.9, 6.1], "optB88-vdW": [-0.36, 0.66, 6.0, 7.2, 8.0], "RPBE": [0.09, 0.73, 5.2, 6.6, 7.5], "bonds_at_the_saddle": "Ni–C 2.69 Å", "log10_prefactor": 13.0}, {"step": "Ni(CO)* → Ni* + CO*", "rev-vdW-DF2": [0.23, 1.1, 1.2, 3.2, 4.6], "r²SCAN+rVV10": [0.27, 1.28, -0.7, 1.7, 3.3], "optB88-vdW": [0.16, 1.06, 1.6, 3.6, 4.9], "RPBE": [0.59, 1.1, 1.2, 3.2, 4.6], "bonds_at_the_saddle": "Ni–C 2.65 Å", "log10_prefactor": 12.9}, {"step": "CO* → CO(g)", "times": "4", "rev-vdW-DF2": [1.83, 1.83, -2.1, 1.2, 3.5], "r²SCAN+rVV10": [2.04, 2.04, -4.4, -0.7, 1.9], "optB88-vdW": [1.85, 1.85, -2.3, 1.0, 3.4], "RPBE": [1.1, 1.1, 5.6, 7.6, 8.9], "log10_prefactor": 17.3}, {"step": "Ni* → Ni(s)", "reaction_energy_eV": {"rev-vdW-DF2": 0.21, "r²SCAN+rVV10": -0.05, "optB88-vdW": 0.28, "RPBE": 0.38}}]}, {"dose": "Al(CH3)3", "sum": "Ni(s) + Al(CH3)3(g) → NiAl(s) + 3/2 C2H4(g) + 3/2 H2(g)", "steps": [{"step": "Al(CH3)3(g) → Al(CH3)3*", "rev-vdW-DF2": [-1.49, 0.0, 5.0, 4.9, 4.9], "r²SCAN+rVV10": [-1.74, 0.0, 5.0, 4.9, 4.9], "optB88-vdW": [-1.47, 0.0, 5.0, 4.9, 4.9], "RPBE": [-0.5, 0.0, 3.9, 3.2, 2.8]}, {"step": "Al(CH3)3* → Al(CH3)2* + CH3*, with no saddle by assumption", "note": "Many starts of Al(CH3)3* fell apart as they relaxed on the learned potential PET-MAD, so the simulation lets it split and rejoin with no saddle, beside any path that has one. DFT didn't test that.", "reaction_energy_eV": {"rev-vdW-DF2": -0.74, "r²SCAN+rVV10": -0.69, "optB88-vdW": -0.77, "RPBE": -0.96}}, {"step": "Al(CH3)2* → Al(CH3)* + CH3*", "rev-vdW-DF2": [-0.82, 0.06, 11.9, 12.0, 12.1], "r²SCAN+rVV10": [-0.79, 0.16, 10.8, 11.1, 11.3], "optB88-vdW": [-0.89, 0.01, 12.4, 12.4, 12.4], "RPBE": [-0.97, 0.07, 11.7, 11.9, 12.0], "bonds_at_the_saddle": "Al–C 2.98 Å", "log10_prefactor": 12.5}, {"step": "Al(CH3)* → Al* + CH3*", "note": "Its top isn't a converged saddle, but is held where a learned potential's was.", "rev-vdW-DF2": [-0.22, 0.78, 3.4, 4.8, 5.8], "r²SCAN+rVV10": [-0.27, 0.82, 3.0, 4.5, 5.5], "optB88-vdW": [-0.23, 0.81, 3.1, 4.6, 5.6], "RPBE": [0.01, 1.11, 0.0, 2.0, 3.4], "log10_prefactor": 11.7}, {"step": "CH3* → CH2* + H*", "times": "3", "rev-vdW-DF2": [-0.2, 1.3, -0.3, 1.8, 3.4], "r²SCAN+rVV10": [-0.18, 1.35, -0.9, 1.4, 2.9], "optB88-vdW": [-0.26, 1.34, -0.7, 1.5, 3.0], "RPBE": [-0.08, 1.41, -1.5, 0.8, 2.5], "bonds_at_the_saddle": "C–H 1.59 Å", "log10_prefactor": 13.2}, {"step": "2 CH2* → C2H4*", "times": "3/2", "rev-vdW-DF2": [0.4, 2.02, -8.0, -4.2, -1.6], "r²SCAN+rVV10": [0.43, 2.08, -8.7, -4.8, -2.1], "optB88-vdW": [0.49, 2.08, -8.6, -4.8, -2.1], "RPBE": [0.38, 2.07, -8.6, -4.7, -2.0], "bonds_at_the_saddle": "C–C 2.31 Å", "log10_prefactor": 13.5}, {"step": "C2H4* → C2H4(g)", "times": "3/2", "rev-vdW-DF2": [1.8, 1.8, -2.3, 0.9, 3.2], "r²SCAN+rVV10": [1.92, 1.92, -3.7, -0.2, 2.2], "optB88-vdW": [1.85, 1.85, -2.9, 0.5, 2.8], "RPBE": [1.25, 1.25, 3.5, 5.8, 7.3], "log10_prefactor": 16.7}, {"step": "Ni(s) + Al* → NiAl(s)", "reaction_energy_eV": {"rev-vdW-DF2": -0.79, "r²SCAN+rVV10": -0.84, "optB88-vdW": -0.71, "RPBE": -0.78}}, {"step": "2 H* → H2*", "times": "3/2", "rev-vdW-DF2": [1.0, 1.2, 0.7, 2.9, 4.5], "r²SCAN+rVV10": [1.13, 1.35, -0.9, 1.6, 3.4], "optB88-vdW": [1.07, 1.28, -0.2, 2.2, 3.9], "RPBE": [0.84, 1.16, 1.1, 3.3, 4.8], "bonds_at_the_saddle": "H–H 0.83 Å", "log10_prefactor": 13.5}, {"step": "H2* → H2(g)", "times": "3/2", "rev-vdW-DF2": [0.04, 0.04, 11.3, 11.2, 11.1], "r²SCAN+rVV10": [0.03, 0.03, 11.4, 11.3, 11.2], "optB88-vdW": [0.05, 0.05, 11.2, 11.1, 11.0], "RPBE": [0.0, 0.0, 11.7, 11.5, 11.4], "log10_prefactor": 11.5}]}]}, "competing_reactions": {"fastest_steps_of_each_reactant_and_ligand": {"Ni(CO)4*": [{"step": "Ni(CO)4* → Ni(CO)3* + CO*", "values": "as above"}, {"step": "Ni(CO)4* → Ni(CO)4(g)", "rev-vdW-DF2": [2.13, 2.13, -3.7, 0.2, 2.9], "r²SCAN+rVV10": [2.44, 2.44, -7.0, -2.5, 0.6], "optB88-vdW": [2.21, 2.21, -4.6, -0.5, 2.3], "RPBE": [0.58, 0.58, 12.8, 13.1, 13.1], "log10_prefactor": 18.9}], "Al(CH3)3*": [{"step": "Al(CH3)3* → Al(CH3)2* + CH3*", "rev-vdW-DF2": [-0.74, 0.01, 12.4, 12.4, 12.4], "r²SCAN+rVV10": [-0.69, 0.13, 11.2, 11.4, 11.6], "optB88-vdW": [-0.77, 0.0, 12.7, 12.6, 12.6], "RPBE": [-0.96, 0.0, 13.0, 12.9, 12.9], "bonds_at_the_saddle": "Al–C 3.02 Å", "log10_prefactor": 12.5}, {"step": "Al(CH3)3* → Al(CH3)3(g)", "rev-vdW-DF2": [1.49, 1.49, 3.5, 6.1, 7.9], "r²SCAN+rVV10": [1.74, 1.74, 0.9, 3.9, 6.0], "optB88-vdW": [1.47, 1.47, 3.7, 6.2, 8.0], "RPBE": [0.5, 0.5, 13.0, 13.1, 13.1], "log10_prefactor": 19.2}], "CO*": [{"step": "CO* → C* + O*", "rev-vdW-DF2": [-1.71, 0.45, 8.3, 9.1, 9.7], "r²SCAN+rVV10": [-1.8, 0.53, 7.5, 8.4, 9.1], "optB88-vdW": [-1.84, 0.38, 9.0, 9.7, 10.2], "RPBE": [-1.76, 0.46, 8.1, 9.0, 9.6], "bonds_at_the_saddle": "C–O 2.03 Å", "log10_prefactor": 13.0}, {"step": "CO* → CO(g)", "values": "as above"}], "CH3*": [{"step": "CH3* → CH2* + H*", "values": "as above"}, {"step": "CH3* → CH3(g)", "rev-vdW-DF2": [2.71, 2.71, -12.1, -7.3, -4.0], "r²SCAN+rVV10": [2.61, 2.61, -11.1, -6.5, -3.3], "optB88-vdW": [2.72, 2.72, -12.2, -7.4, -4.1], "RPBE": [2.31, 2.31, -7.9, -3.9, -1.0], "log10_prefactor": 16.5}]}, "the_precursor_alone": {"about": "One dose and purge of the precursor on the clean face at 400 °C, in rev-vdW-DF2's simulation.", "gases_given_off_less_taken_up_per_nm2": {"CO(g)": 7000, "Ni(CO)4(g)": -1800}, "left_on_each_nm2": {"Ni*": 12, "O*": 5.2, "C*": 5.2}, "one_of_its_routes": "Ni(CO)4(g) → Ni(s) + 4 CO(g)", "steps": [{"step": "Ni(CO)4(g) → Ni(CO)4*", "values": "as above"}, {"step": "Ni(CO)4* → Ni(CO)3* + CO*", "values": "as above"}, {"step": "Ni(CO)3* → Ni(CO)2* + CO*", "values": "as above"}, {"step": "Ni(CO)2* → Ni(CO)* + CO*", "values": "as above"}, {"step": "Ni(CO)* → Ni* + CO*", "values": "as above"}, {"step": "CO* → CO(g)", "times": "4", "values": "as above"}, {"step": "Ni* → Ni(s)", "values": "as above"}]}, "by_thermodynamics": {"about": "Each reactant's most favourable overall reaction by itself or with the film, whatever its rate, among the calculated solids and this network's gases, by rev-vdW-DF2's free energy at 300 °C.", "Ni(CO)4": {"reaction": "49/6 NiAl(s) + Ni(CO)4(g) → 11/6 Ni5Al3(s) + 4/3 Al2O3(s) + 4 C(s)", "electronic energy, and free energy at 200, 300 and 400 °C with each gas at 1 bar, in eV": {"rev-vdW-DF2": [-13.51, -11.48, -11.09, -10.68], "r²SCAN+rVV10": [-14.37, -12.34, -11.94, -11.54], "optB88-vdW": [-14.27, -12.24, -11.84, -11.44], "RPBE": [-9.69, -7.66, -7.27, -6.86]}, "agreement": "The functionals agree on the sign at 300 °C, where they differ by up to 4.67 eV, or 44% of its mean size."}, "Al(CH3)3": {"reaction": "2 NiAl(s) + Al(CH3)3(g) → Ni2Al3(s) + 3/4 C(s) + 9/4 CH4(g)", "electronic energy, and free energy at 200, 300 and 400 °C with each gas at 1 bar, in eV": {"rev-vdW-DF2": [-1.76, -2.04, -2.1, -2.16], "r²SCAN+rVV10": [-1.78, -2.06, -2.12, -2.18], "optB88-vdW": [-1.71, -1.98, -2.04, -2.1], "RPBE": [-1.58, -1.86, -1.92, -1.98]}, "agreement": "The functionals agree on the sign at 300 °C, where they differ by up to 0.20 eV, or 10% of its mean size."}}, "decomposition_in_the_gas": {"method": "Single points in Gaussian bases in our DFT code, on PBE0-D3(BJ) structures, for the single steps that a search with the learned potential OrbMol-v2 found likeliest. Saddles have transition-state theory's rates, and bonds that break without one a ceiling, from rejoining at every collision. The rates are for 10 Pa of the vapour in 100 Pa of N2, and are forward ones alone, so less is lost where the products rejoin. Surfaces, chains and routes of several steps aren't counted, and can be far faster. Against 5 measured rates of silanes' and aluminium alkyls' eliminations at high pressure, the rates were off by a mean factor of 18.1 in ωB97M-V, 19.8 in PBE0-D3(BJ) and 86.0 in r²SCAN-D4. As free-energy barriers, in ωB97M-V, 8 differences between them of over 0.2 eV (0.68 on average) were 29% off, and 100% had the right sign. So ωB97M-V missed our pass mark (tenfold, with differences under 50% off and 85% right in sign). No transition metal's rate was checked, nor the slowing at low pressure. These rates aren't in the simulation.", "Ni(CO)4": {"fastest_at_400_°C": "Ni(CO)4 → Ni(CO)3 + CO", "doubts": ["Some of these results are doubtful; see the notes after them."], "log10 of a ceiling on the calculated channels' forward rate per second at 200, 300 and 400 °C": {"ωB97M-V": [4.4, 5.4, 6.0], "PBE0-D3(BJ)": [3.4, 4.7, 5.5], "r²SCAN-D4": [1.8, 3.6, 4.7], "ωB97M(2)": [0.3, 2.5, 3.9], "CCSD(T)": [2.6, 4.2, 5.1]}, "notes_on_the_results": {"doubts": ["ωB97M-V's energy of Ni(CO)4 → Ni(CO)3 + CO is 29 kJ/mol below CCSD(T)'s 131 (both electronic), so the main value is unsure."]}}, "Al(CH3)3": {"fastest_at_400_°C": "Al(CH3)3 → Al(CH3)2 + CH3", "log10 of a ceiling on the calculated channels' forward rate per second at 200, 300 and 400 °C": {"ωB97M-V": [-21.6, -14.8, -9.9], "PBE0-D3(BJ)": [-18.9, -12.6, -8.1], "r²SCAN-D4": [-17.6, -11.4, -7.1], "ωB97M(2)": [-21.1, -14.3, -9.6], "CCSD(T)": [-20.3, -13.7, -9.0]}}}}, "simulated_growth": {"about": "Simulated every 25 °C. Growth is the metal's atoms a nm² in the last cycle, and counts from 0.15. It's unlimited, as in chemical vapour deposition, if it's over 30 or if a dose of the precursor by itself still deposits over a quarter as much after 200 to 1,900 s of it, on the shared steps, which lack any traps or routes that this cycle's add. That deposit may then still be changing, by tenfold or more. What one reactant deposits otherwise is named at about that share, and etching is a net loss of the metal. Such rates assume an endless supply of gas. Self-limited growth needn't be saturated, since the cycle may clear the residues that stop a reactant by itself. A window is where growth is self-limited, the metal's share of the deposit is within 9 at.% of the film's, the precursor doesn't go on depositing with its residues, and no foreign solid is named. One is named only if it's favoured at the end of every dose (in unlimited growth, of the precursor's), among the elements and the incomplete set of compounds, nearly all binary, that were calculated. The face also has to hold over one atom a nm² of each of its foreign elements, even if only in whole ligands, so a solid may be favoured within a window too. Of several, the one that gains most for each of its atoms is named, though another may be more stable. Where the cycles swing, and no solid passes that test in all of them, one that passes it in over half of them is named. All four functionals put every checked deposition from a halide, a carbonyl or RuO4 too far uphill, by about half of its enthalpy's mean size, so a lack of growth, or etching, may be false even where they agree.", "doubt": "Any metal from the precursor by itself grows at this compound face's rates, though it would soon cover the face, so such growth may be false. The precursor's carbon has no sink in the model's main runs, so any that stays shuts the face, and limits the growth by assumption. A lack of deposition by the precursor alone, or a window's upper end, is therefore no sign that it's stable. In the other limit, if its carbon can also become graphite with no barrier, which may be too easy, the precursor alone first goes on depositing at 125 °C in rev-vdW-DF2. Only bare C atoms and chains become graphite, so any other fragments can jam the face, and delay that by over 100 K. In r²SCAN+rVV10 the equations couldn't be integrated at some temperatures up to 400 °C, which count as giving no growth. Near or below the simulated amounts of C* and O*, DFT's layers rebuild the face or react, so their saturation is unsure, and a real face may go on reacting.", "rev-vdW-DF2": {"outcomes": {"50 to 75 °C": "no growth of NiAl, with solid C favoured", "100 to 175 °C": "no growth of NiAl, with solid C favoured; the precursor by itself deposits more if its residues can form Ni3C (which is unstable to its elements at 300 °C, and so stands for an impure film)", "200 °C": "no growth of NiAl, with solid C favoured", "225 to 300 °C": "no growth of NiAl, with solid C favoured; the precursor by itself deposits more if its residues can form Ni3C (which is unstable to its elements at 300 °C, and so stands for an impure film)", "325 °C": "no growth of NiAl, with solid C favoured", "350 °C": "no growth of NiAl, with solid C favoured; the co-reactant by itself, from the clean face, goes on depositing its own metal", "375 to 550 °C": "the cycles deposit an excess of the co-reactant's metal, with solid C favoured; the co-reactant by itself, from the clean face, goes on depositing its own metal", "575 to 650 °C": "unlimited growth, off the film's composition, with solid C favoured; the co-reactant by itself, from the clean face, goes on depositing its own metal"}, "°C": [100, 150, 200, 250, 300, 350, 400], "Ni in a cycle": [0, 0, 0, 0, 0, 0, 0], "Al in a cycle": [0, 0, 0.029, 0.023, 0.036, 0.37, 3.6], "Ni from the precursor alone, with no sink for its carbon": [0.13, 5.1, 72, 95, 1.9, 8.2, 41], "the same if its residues can form solids": [0.16, 6.9, 73, 200, 7.0, 0.84, 0.36], "Ni from the precursor alone, if its residues can form solids, and its carbon graphite, with no barrier": [0.13, 5.5, 68, 200, 6.9, 0.84, 0.36], "atoms from Al(CH3)3 alone, in one dose after a long exposure of the clean face": [0, 0, 0, 0.02, 0.023, 0.36, 3.6], "still_changing_in_the_last_cycle": "75 to 100, 225 and 275 to 325 °C", "earlier_cycles_that_did_grow_where_the_last_doesn't,_if_ten_or_more": {"100 °C": 14, "225 °C": 19, "250 °C": 15}, "C left in broken ligands by its first dose": [1.6, 2.3, 2.2, 2.5, 2.9, 4.8, 5.2], "at_350_°C_where_the_cycles_give_no_growth": {"left_on_each_nm2": {"Al*": 11, "C*": 6.3, "Al(CH3)*": 5.5, "O*": 3.7}}}, "r²SCAN+rVV10": {"outcomes": {"50 to 125 °C": "no growth of NiAl, with solid C favoured", "150 to 250 °C": "no growth of NiAl, with solid C favoured; the precursor by itself deposits more if its residues can form Ni3C (which is unstable to its elements at 300 °C, and so stands for an impure film)", "275 to 300 °C": "no growth of NiAl, with solid C favoured; the co-reactant by itself, from the clean face, goes on depositing its own metal; the precursor by itself deposits more if its residues can form Ni3C (which is unstable to its elements at 300 °C, and so stands for an impure film)", "325 °C": "the cycles deposit an excess of the co-reactant's metal, with solid C favoured; the co-reactant by itself, from the clean face, goes on depositing its own metal; the precursor by itself deposits more if its residues can form Ni3C (which is unstable to its elements at 300 °C, and so stands for an impure film)", "350 °C": "the equations couldn't be integrated", "375 °C": "the cycles deposit an excess of the co-reactant's metal, with solid C favoured; the co-reactant by itself, from the clean face, goes on depositing its own metal; the precursor by itself deposits more if its residues can form Ni3C (which is unstable to its elements at 300 °C, and so stands for an impure film)", "400 to 550 °C": "the cycles deposit an excess of the co-reactant's metal, with solid C favoured; the co-reactant by itself, from the clean face, goes on depositing its own metal", "575 to 650 °C": "unlimited growth, off the film's composition, with solid C favoured; the co-reactant by itself, from the clean face, goes on depositing its own metal"}, "°C": [100, 150, 200, 250, 300, 400], "Ni in a cycle": [0, 0, 0, 0, 0, 0], "Al in a cycle": [0, 0, 0.012, 0.043, 0.77, 67], "Ni from the precursor alone, with no sink for its carbon": [0, 0.15, 1.9, 10, 110, 27], "the same if its residues can form solids": [0, 0.18, 2.6, 17, 170, 4.2], "Ni from the precursor alone, if its residues can form solids, and its carbon graphite, with no barrier": [0, 0.15, 2.6, 17, 170, 4.2], "atoms from Al(CH3)3 alone, in one dose after a long exposure of the clean face": [0, 0, 0.013, 0.024, 0.78, 66], "still_changing_in_the_last_cycle": "125 and 200 °C", "earlier_cycles_that_did_grow_where_the_last_doesn't,_if_ten_or_more": {"150 °C": 21}, "C left in broken ligands by its first dose": [1.1, 1.5, 2.0, 2.7, 2.7, 4.2], "at_300_°C_where_the_cycles_give_no_growth": {"left_on_each_nm2": {"Al*": 9.1, "C*": 7.0, "Al(CH3)*": 6.0, "O*": 2.7}}}, "optB88-vdW": {"outcomes": {"50 °C": "no growth of NiAl, with solid C favoured", "75 °C": "self-limited growth, off the film's composition, with solid C favoured", "100 °C": "unlimited growth, off the film's composition, with solid C favoured; the precursor by itself deposits more if its residues can form Ni3C (which is unstable to its elements at 300 °C, and so stands for an impure film)", "125 to 325 °C": "no growth of NiAl, with solid C favoured; the precursor by itself deposits more if its residues can form Ni3C (which is unstable to its elements at 300 °C, and so stands for an impure film)", "350 to 375 °C": "no growth of NiAl, with solid C favoured; the co-reactant by itself, from the clean face, goes on depositing its own metal", "400 to 575 °C": "the cycles deposit an excess of the co-reactant's metal, with solid C favoured; the co-reactant by itself, from the clean face, goes on depositing its own metal", "600 to 650 °C": "unlimited growth, off the film's composition, with solid C favoured; the co-reactant by itself, from the clean face, goes on depositing its own metal"}, "°C": [100, 150, 200, 250, 300, 350, 400], "Ni in a cycle": [0.18, 0, 0, 0, 0, 0, 0], "Al in a cycle": [0, 0, 0.019, 0.033, 0.029, 0.28, 2.9], "Ni from the precursor alone, with no sink for its carbon": [0.32, 10, 28, 1.6, 0.2, 0.73, 5.5], "the same if its residues can form solids": [0.43, 16, 100, 11, 0.6, 0.23, 0.12], "Ni from the precursor alone, if its residues can form solids, and its carbon graphite, with no barrier": [0.35, 13, 120, 11, 0.6, 0.23, 0.12], "atoms from Al(CH3)3 alone, in one dose after a long exposure of the clean face": [0, 0, 0, 0.0066, 0.028, 0.28, 2.8], "still_changing_in_the_last_cycle": "50, 100, 225 to 250 and 300 to 325 °C", "earlier_cycles_that_did_grow_where_the_last_doesn't,_if_ten_or_more": {"225 °C": 15, "250 °C": 19, "275 °C": 11}, "C left in broken ligands by its first dose": [2.2, 3.2, 3.0, 3.9, 4.4, 5.2, 5.2], "at_50_°C_where_the_cycles_give_no_growth": {"left_on_each_nm2": {"Ni*": 4.9, "Ni(CO)*": 4.0, "Al(CH3)*": 2.8, "O*": 1.5}, "most_limiting_step": "Ni(CO)* → Ni* + CO*, in the dose and purge of Al(CH3)3. Its barrier on the bare face is 1.06 eV. Made ten times faster both ways, it raises the growth a few cycles later from 0.0054 to 0.26, the most of 2 tried that pile up no residue. Over the last 20 of 200 more cycles the mean growth is 0.12 with that haste, and 0.027 without. It makes a bare adatom, which real growth may not need."}}, "RPBE": {"outcomes": {"50 to 225 °C": "no growth of NiAl, with solid C favoured", "250 to 275 °C": "no growth of NiAl, with solid C favoured; the precursor by itself deposits more if its residues can form Ni3C (which is unstable to its elements at 300 °C, and so stands for an impure film)", "300 °C": "no growth of NiAl, with solid C favoured; the co-reactant by itself, from the clean face, goes on depositing its own metal; the precursor by itself deposits more if its residues can form Ni3C (which is unstable to its elements at 300 °C, and so stands for an impure film)", "325 °C": "the cycles deposit an excess of the co-reactant's metal, with solid C favoured; the co-reactant by itself, from the clean face, goes on depositing its own metal; the precursor by itself deposits more if its residues can form Ni3C (which is unstable to its elements at 300 °C, and so stands for an impure film)", "350 to 650 °C": "the cycles deposit an excess of the co-reactant's metal, with solid C favoured; the co-reactant by itself, from the clean face, goes on depositing its own metal"}, "°C": [100, 150, 200, 250, 300, 350, 400], "Ni in a cycle": [0.045, 0, 0.0098, 0, 0, 0, 0], "Al in a cycle": [0.0062, 0, 0.016, 0.01, 0.32, 3.1, 12], "Ni from the precursor alone, with no sink for its carbon": [0, 0, 0.029, 0.33, 0.5, 0.4, 0.4], "the same if its residues can form solids": [0, 0, 0.031, 0.41, 1.1, 0.3, 0.25], "Ni from the precursor alone, if its residues can form solids, and its carbon graphite, with no barrier": [0, 0.023, 0.021, 0.056, 0.14, 0.26, 0.21], "atoms from Al(CH3)3 alone, in one dose after a long exposure of the clean face": [0.0066, 0, 0.0058, 0.0091, 0.28, 2.1, 11], "still_changing_in_the_last_cycle": "100, 200 to 225 and 275 °C", "earlier_cycles_that_did_grow_where_the_last_doesn't,_if_ten_or_more": {"200 °C": 11, "225 °C": 14}, "C left in broken ligands by its first dose": [1.5, 1.6, 1.7, 1.9, 1.9, 1.8, 1.7], "at_300_°C_where_the_cycles_give_no_growth": {"left_on_each_nm2": {"Al*": 9.7, "C*": 6.2, "Al(CH3)*": 4.3, "O*": 1.9}}}, "rev-vdW-DF2, if every adsorbate crowds every other": {"50 to 100 °C": "no growth of NiAl, with solid C favoured", "125 to 175 °C": "unlimited growth, off the film's composition, with solid C favoured; the precursor by itself deposits more if its residues can form Ni3C (which is unstable to its elements at 300 °C, and so stands for an impure film)", "200 to 300 °C": "no growth of NiAl, with solid C favoured; the precursor by itself deposits more if its residues can form Ni3C (which is unstable to its elements at 300 °C, and so stands for an impure film)", "325 to 375 °C": "unlimited growth, off the film's composition, with solid C favoured; the precursor by itself deposits more if its residues can form Ni3C (which is unstable to its elements at 300 °C, and so stands for an impure film)", "400 °C": "unlimited growth, with solid C favoured; the co-reactant by itself, from the clean face, goes on depositing its own metal; the precursor by itself deposits more if its residues can form Ni3C (which is unstable to its elements at 300 °C, and so stands for an impure film)", "425 to 450 °C": "unlimited growth, with solid C favoured; the co-reactant by itself, from the clean face, goes on depositing its own metal", "475 to 650 °C": "unlimited growth, off the film's composition, with solid C favoured; the co-reactant by itself, from the clean face, goes on depositing its own metal"}}, "one_simulated_cycle": {"about": "Cycle 100 of rev-vdW-DF2's simulation at 400 °C, on each nm². Only the largest amounts are given.", "doses": [{"dose": "Ni(CO)4", "gases_given_off_less_taken_up": {"Al(CH3)3(g)": 0.071, "CH3(g)": 0.017}, "left_after_its_purge": {"Al*": 10, "C*": 9.0, "Al(CH3)*": 4.7, "O*": 0.056}, "change_in_solids": {"Al(s)": 0.17}}, {"dose": "Al(CH3)3", "gases_given_off_less_taken_up": {"CH3(g)": 11, "Al(CH3)3(g)": -3.7, "H2(g)": 0.089, "C2H2(g)": 0.04}, "left_after_its_purge": {"Al*": 10, "C*": 9.0, "Al(CH3)*": 4.9, "O*": 0.053}, "change_in_solids": {"Al(s)": 3.5}}], "atoms_still_piling_up_in_each_cycle": {"H": 0.008, "C": 0.0057}}, "simulated_window_up_to_400_°C": {"rev-vdW-DF2": "none", "r²SCAN+rVV10": "none", "optB88-vdW": "none", "RPBE": "none", "agreement": "No functional has one.", "rev-vdW-DF2, if every adsorbate crowds every other": "none", "self-limited growth, without the window's other conditions": {"rev-vdW-DF2": "none", "r²SCAN+rVV10": "none", "optB88-vdW": "75 °C", "RPBE": "none"}}}